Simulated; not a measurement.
{"guest": "Sb", "face": "γ-TiAl(110)", "about": "Sb in place of Ti, from the face inwards. That bears on whether it gathers at the face of a growing film of TiAl, or is buried in it. The face was cut from the crystal with a = 2.81, c = 4.06 Å, with Al outermost. Its indices are those of the usual four-atom cell, whose a is √2 times that one. In r²SCAN+rVV10 a thinner clean slab has a lower magnetic state, which isn't used.", "method": "Plane-wave PAW DFT in VASP 6.6.1, with its usual datasets at 450 eV. rev-vdW-DF2 made the structures, from the proposals of the learned potential PET-MAD. RPBE, BEEF-vdW and r²SCAN+rVV10 are single points on those, with all lengths scaled to each one's own lattice. The face is an ideal one, in a small cell with no other defect, and energies are electronic unless they say otherwise. The slab is Al30Ti24, 11.2 Å thick with its lowest 18 atoms held, in a cell of 0.68 nm² by 24.7 Å. Its k-mesh is 3×3 for structures and 4×4 shifted for energies, which are extrapolated from a Gaussian smearing of 0.2 eV, and have a dipole correction. The slab's runs have no spin, and each state was tested for a magnet from one start in rev-vdW-DF2. Against rev-vdW-DF2's, lengths are +1.2% in RPBE, +0.4% in BEEF-vdW, +0.0% in r²SCAN+rVV10. The guest is counted from SbH3 less 3/2 H2, in the gas, and the atom that it replaces from solid Ti, which needn't be in equilibrium with this compound.", "search": "One Ti atom was replaced in each of 2 of its planes. At each site, PET-MAD relaxed 32 starts up to 1.5 Å off the site, and DFT the lowest one or two that stayed within 2.4 Å of it and left the other atoms on theirs. Any structure in which whole planes of the film had slid was set aside, even if lower, since these values are for the unfaulted film. The guest may be lower between the atoms, on top of the face, or where a neighbour has filled the site, none of which is sought here, and nor is any barrier.", "known_errors": ["Our check against measurements, mostly quoted ones, had only lone atoms in pure metals, with no halogen and only two on a lattice site. It added the interstitials' zero-point energies. For the deepest H's energy against the enthalpy of solution in the bulk, in 14 cases (H), rev-vdW-DF2 was off by a mean 0.11 eV (24% of their mean size), and by 21% in the changes between them, which met our mark. The first figure is 42% in RPBE, 52% in BEEF-vdW and 23% in r²SCAN+rVV10. For the face's state against the deepest, beside the enthalpy of segregation, in 15 cases (C, S, Si and H), rev-vdW-DF2 was off by a mean 0.29 eV (23% of their mean size), and by 56% in the changes between them, which missed our mark. The first figure is 25% in RPBE, 25% in BEEF-vdW and 30% in r²SCAN+rVV10. Those on a lattice site were off by 0.70 eV (50%) and 0.75 eV (79%), against measurements that we had marked beforehand as weak.", "In random samples, the differences between a case's states and tops moved by a mean 0.01 eV (1% of their mean size) and at most 0.10 eV, in 174 cases, with two more k-points each way in rev-vdW-DF2. Lone atoms' formation energies then moved by a mean 0.01 eV (1% of their mean size) and at most 0.14 eV, in 171 cases. The Bader charges' grid wasn't tested.", "Our DFT code, a second code with its own datasets, differed on the energies between states and tops by a mean 0.02 eV (1% of their mean size) and at most 0.14 eV, in 122 cases, and in r²SCAN+rVV10 by a mean 0.02 eV (1% of their mean size) and at most 0.15 eV, in 122 cases. It didn't repeat the formation energies.", "On lattice sites, a larger slab moved those differences in rev-vdW-DF2 by a mean 0.11 eV (13% of their mean size) and at most 0.53 eV, in 18 cases, and the formation energies by a mean 0.09 eV (5% of their mean size) and at most 0.59 eV, in 20 cases.", "Between the atoms, a larger slab moved those differences in rev-vdW-DF2 by a mean 0.08 eV (4% of their mean size) and at most 0.37 eV, in 9 cases, and the formation energies by a mean 0.05 eV (4% of their mean size) and at most 0.20 eV, in 9 cases.", "With three times the starts, on the same potential, 1 of 119 states and 1 of 15 tops were new or over 0.05 eV lower."], "sites": [{"site_under_the_outermost_atoms_Å": 1.3, "the_guest_lies": "in the site", "formation_energy_eV": {"rev-vdW-DF2": -1.49, "RPBE": -0.94, "BEEF-vdW": -1.23, "r²SCAN+rVV10": -1.3, "range": "0.55 eV, 44% of their mean size", "signs": "agree"}, "energy_over_that_at_4.2_Å_eV": {"rev-vdW-DF2": -1.02, "RPBE": -0.96, "BEEF-vdW": -1.0, "r²SCAN+rVV10": -0.96, "range": "0.06 eV, 6% of their mean size", "signs": "agree"}, "in_rev-vdW-DF2": {"move_off_the_site_Å": 0.5, "height_over_the_clean_face's_outermost_atoms_Å": -0.81, "nearest_neighbours_Å": {"Ti": [2.77, 2.77, 3.18], "Al": [2.84, 2.85, 2.87, 2.87, 3.17, 3.17, 3.17, 3.17]}, "bader_charge_e": -1.26, "largest_move_of_a_film_atom_Å": 0.31, "it_and_its_neighbours_Å": "Sb 0.00 0.00 -0.81; Ti -0.91 2.56 -1.33; Ti 0.91 -2.56 -1.33; Al 2.64 -0.54 0.10; Al -2.64 0.54 0.10; Al -1.74 -2.10 0.09; Al 1.74 2.10 0.09; Al -1.49 -2.02 -2.74; Al 1.49 2.02 -2.74; Al -2.41 0.66 -2.75; Al 2.41 -0.66 -2.75; Ti 0.00 0.00 -3.99"}}, {"site_under_the_outermost_atoms_Å": 4.2, "the_guest_lies": "in the site", "formation_energy_eV": {"rev-vdW-DF2": -0.47, "RPBE": 0.01, "BEEF-vdW": -0.22, "r²SCAN+rVV10": -0.34, "range": "0.48 eV, 185% of their mean size", "signs": "too near zero to tell"}, "in_rev-vdW-DF2": {"move_off_the_site_Å": 0.03, "height_over_the_clean_face's_outermost_atoms_Å": -4.12, "nearest_neighbours_Å": {"Ti": [2.71, 2.73, 2.74, 2.74], "Al": [2.93, 2.93, 2.93, 2.93, 2.95, 2.95, 2.95, 2.95]}, "bader_charge_e": -1.3, "largest_move_of_a_film_atom_Å": 0.13, "it_and_its_neighbours_Å": "Sb 0.00 0.00 -4.12; Ti 0.00 0.00 -6.83; Ti 0.00 0.00 -1.40; Ti -0.92 2.58 -4.12; Ti 0.92 -2.58 -4.12; Al 1.51 2.06 -5.55; Al -1.51 -2.05 -5.55; Al 2.46 -0.67 -5.57; Al -2.46 0.67 -5.57; Al 1.52 2.07 -2.67; Al -1.52 -2.07 -2.67; Al -2.47 0.68 -2.65; Al 2.47 -0.68 -2.65"}}], "run_times": ["a search with the learned potential PET-MAD, 3 runs (54 atoms): 42 to 73 s each on 16 vCPUs (AMD EPYC).", "rev-vdW-DF2 single point on a slab in our DFT code, 3 runs (54 atoms): 35 to 60 s each on 16 vCPUs (Intel Xeon).", "r²SCAN+rVV10 single point on a slab in our DFT code, 3 runs (54 atoms): 144 to 212 s each on 16 vCPUs (Intel Xeon)."]}